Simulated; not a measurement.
{"formula": "La2CuInSe5", "space_group": "Cmc2_1", "property": "relaxed structure and formation energy", "method": {"name": "r²SCAN", "program": "dft", "known_error": "On compounds other than oxides and halides in our tests, it missed measured formation enthalpies by 0.06 eV per atom and volumes by 1.6% on average. Its competing phases and elements may have used any of our builds. Put on one zero, their energies agreed within 0.13 meV per atom in nine of ten, but about one magnetic run in fifty ended in another state."}, "notes": ["A learned potential took the relaxation's first steps, and DFT finished it. No distortion of lower symmetry was looked for, except any that an order of spins or orbitals brings, so the crystal may be unstable against one.", "The hull is built from a list of measured and predicted phases of these elements, in the same method. Most of those were relaxed by a learned potential and then loosely by DFT, which in a few left the potential's cell as it was.", "In our tests the cohesive energies of 22 transition metals missed by 0.4 eV per atom on average, and a compound carries its elements' errors in proportion.", "A label such as La1 counts that element's sites, in the structure's order.", "r²SCAN puts Cu's and Ag's filled d levels too high, so such a compound's gap is typically 0.6 to 1.1 eV too narrow, and can close."], "caution": "Some of these results are doubtful; see the notes after them.", "structure": {"cell": {"a": 4.123, "b": 17.477, "c": 12.212}, "sites": [["La", "4a", 0, 0.112, 0], ["La", "4a", 0, 0.1212, 0.3847], ["Cu", "4a", 0, 0.4971, 0.7048], ["In", "4a", 0, 0.1907, 0.6851], ["Se", "4a", 0, 0.042, 0.6297], ["Se", "4a", 0, 0.2899, 0.0284], ["Se", "4a", 0, 0.2999, 0.3395], ["Se", "4a", 0, 0.3524, 0.6873], ["Se", "4a", 0, 0.4968, 0.4008]], "relaxed_in": "r²SCAN", "before_relaxation": {"source": "a calculated one from the Alexandria database", "space_group": "Cmc2_1", "cell": {"a": 4.136, "b": 17.625, "c": 12.212}, "sites": [["La", "4a", 0, 0.1123, 0], ["La", "4a", 0, 0.1199, 0.3831], ["Cu", "4a", 0, 0.4958, 0.7022], ["In", "4a", 0, 0.1898, 0.6853], ["Se", "4a", 0, 0.0413, 0.6256], ["Se", "4a", 0, 0.2897, 0.0259], ["Se", "4a", 0, 0.2986, 0.3426], ["Se", "4a", 0, 0.352, 0.687], ["Se", "4a", 0, 0.4961, 0.3997]]}}, "values": {"formation_energy_eV_per_atom": -1.51, "energy_above_hull_meV_per_atom": 43, "cohesive_energy_eV_per_atom": 4.49, "band_gap_eV": 0.16, "gap_is_direct": true, "least_direct_gap_eV": 0.16, "density_g_per_cm3": 6.42, "volume_Å3_per_atom": 24.44, "magnetic_order": "none", "dimensions_of_bonding": 3, "is_polar": true, "nearest_neighbours_Å": {"Cu–Se": 2.39, "In–Se": 2.69, "La–Se": 3.0}, "neighbours": {"La1 and La2": "8 Se at 3.00 to 3.30 Å", "Cu": "4 Se (2 at 2.39, 1 at 2.40 and 1 at 2.54 Å) [CuSe₄ tetrahedron, angles 97 to 119°]", "In": "6 Se (1 at 2.69, 2 at 2.80 and 3 at 2.83 Å) [InSe₆ octahedron, angles 83 to 103°]", "Se1": "2 Cu at 2.39 Å (119° apart), 1 In at 2.69 Å and 2 La at 3.12 and 3.30 Å", "Se2 and Se3": "2 In at 2.80 to 2.83 Å (93 to 95° apart) and 3 La at 3.12 to 3.23 Å", "Se4": "1 Cu at 2.54 Å, 1 In at 2.83 Å and 4 La (2 at 3.14 and 2 at 3.21 Å)", "Se5": "1 Cu at 2.40 Å and 4 La (2 at 3.00 and 2 at 3.06 Å)"}, "shortest_distances_of_other_pairs_Å": {"La–Cu": 3.65, "La–In": 3.86, "Cu–In": 3.97}, "lowest_mixture_of_other_formulas": [{"formula": "La2Se3", "space_group": "Pnma", "share_of_atoms": 0.556, "formation_energy_eV_per_atom": -2.348, "structure_is_by_analogy": true}, {"formula": "CuInSe2", "space_group": "I-42d", "share_of_atoms": 0.444, "formation_energy_eV_per_atom": -0.559, "structure_is_from": "the Materials Project"}], "energy_above_that_mixture_meV_per_atom": 43}, "measured": ["Measured on La2InCuSe5 (Pnma): volume 24.26 Å³/atom (295 K, diffraction)."], "notes_on_the_results": {"notes": ["With a gap as narrow as this crystal's, r²SCAN can put the wrong valley lowest, as it does in Ge.", "Through its 8 Se, La1 shares faces with 3 La, edges with 3 La, 2 Cu and 3 In, and corners with 4 La, 2 Cu and 3 In. Through its 8 Se, La2 shares faces with 3 La and 1 In, edges with 3 La, 2 Cu and 2 In, and corners with 4 La, 2 Cu and 2 In. Through its 4 Se, Cu shares edges with 4 La, and corners with 4 La, 2 Cu (Cu–Se–Cu 119°) and 3 In. Through its 6 Se, In shares a face with 1 La, edges with 5 La and 2 In, and corners with 5 La and 3 Cu.", "The formation energy is relative to double hcp La, fcc Cu, tetragonal In and trigonal Se.", "Another structure of this formula, a measured one (COD 2215469) in space group Pnma, lies 43 meV per atom below the crystal. That structure has a formation energy of −1.553 eV per atom and 24.5 Å³ per atom, and is listed with 36 atoms in its primitive cell. On its own mesh of k-points, that structure's gap is 0.8 eV in r²SCAN (a full calculation, which looks between those k-points, may find it up to 1 eV narrower, or closed).", "No moments survive from a start with parallel spins.", "The band gap is direct, at Γ."]}, "run_times": {"relaxation_and_ground_state": ["The learned potential PET-MAD, first guess at the structure, which DFT may not use (18 atoms): 18 s on 4 vCPUs (AMD EPYC).", "r²SCAN single point, 3 runs (18 atoms, 24 k-points): from 10 s (light settings) to 27 s (spin-polarised) on 4 vCPUs (AMD EPYC), summing to 54 s.", "r²SCAN single point, 2 runs (18 atoms): 9 s (120 k-points) and 19 s (160 k-points) on 16 vCPUs (AMD EPYC).", "r²SCAN relaxation (18 atoms, 81 k-points, 6 steps): 17 s on 16 vCPUs (AMD EPYC).", "r²SCAN single point with band energies, 2 runs (18 atoms, 81 k-points): 10 s (bands at 16 k-points) and 22 s (bands at 86 k-points) on 16 vCPUs (AMD EPYC).", "Together these used 25 vCPU-minutes."]}}